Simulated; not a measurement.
{"formula": "YPt3Si", "space_group": "P4mm", "property": "orbital make-up of the electronic states", "method": {"name": "r²SCAN, with Löwdin's projections of the states", "program": "our DFT code", "known_error": "In our tests on 61 crystals, our DFT code and VASP agreed within 0.05 eV on a centre and 1 point on a share nine times in ten, but another choice of orbitals often changes a share by 10 to 60% of itself, and typically moves a centre by 0.1 eV, or by 0.3 for an early metal's d and 0.7 for a metal's p."}, "notes": ["Our DFT code projects the states on free atoms' orbitals, made orthogonal by Löwdin's method, and our own script averages over energy, so counts and shares are approximate.", "A shell's centre is the mean energy of the middle 80% of its filled states, over all its element's atoms, and its marks are the means around their 10% and 90% points. Its count includes its share of the bonds, so a formally empty shell has one too.", "Energies are from the Fermi level, and states are counted down to −12 eV, or −17 for Y 4d and Si 3p. A shell may have gaps between its marks, so its centre is a mean and needn't be a level. Weight in a distant band can pull a mark far out, and the centre too.", "Densities of states are of both spins, and are converged to about 5%, except beside narrow peaks and in dips. Those at the Fermi level are averaged over about 0.1 eV, so beside a steep edge they take in its tail.", "The rest of the states lies in shells that aren't named, such as most elements' outer s, or in no orbital, as between the atoms. Most metals' empty p shells aren't projected on, so their neighbours' counts and shares take in part of that weight.", "The d shell of Y is wide enough to take in part of the neighbours' states, so its weight in the filled states and at the Fermi level can be too high.", "These states are calculated without spin–orbit coupling, which would split Pt 5d."], "structure": {"cell": {"a": 4.02, "c": 5.466}, "sites": [["Y", "1a", 0, 0, 0], ["Pt", "1b", 0.5, 0.5, 0.153], ["Pt", "2c", 0.5, 0, 0.5071], ["Si", "1b", 0.5, 0.5, 0.7401]], "relaxed_in": "r²SCAN", "starting_structure": "a calculated one, made by putting other elements into a structure from the Materials Project or the Crystallography Open Database and relaxing it with the learned potential PET-OMat"}, "values": {"filled_shells": {"Y 4d": {"electrons_per_atom": 2.0, "centre_eV": -3.32, "lower_mark_eV": -7.0, "upper_mark_eV": -0.4}, "Pt 5d": {"electrons_per_atom": 9.0, "centre_eV": -3.9, "lower_mark_eV": -6.1, "upper_mark_eV": -2.0}, "Si 3p": {"electrons_per_atom": 2.8, "centre_eV": -4.84, "lower_mark_eV": -7.3, "upper_mark_eV": -1.1}}, "states_at_the_fermi_level_per_eV_per_atom": 0.46, "mean_states_per_eV_per_atom_in_ranges_from_the_fermi_level": {"−1.5 to 0 eV": 0.37, "−0.3 to 0 eV": 0.42, "0 to 0.3 eV": 0.43, "0 to 1.5 eV": 0.47}, "shares_at_the_fermi_level_percent": {"Pt 5d": 31, "Y 4d": 28, "Si 3p": 16, "the rest": 25}, "states_at_the_fermi_level_per_eV_per_atom_of_its_element": {"Y 4d": 0.65, "Pt 5d": 0.24, "Si 3p": 0.37}}, "ground_state": {"method": "r²SCAN", "program": "our DFT code", "energy_above_hull_meV_per_atom": 0, "magnetic_order": "none"}, "notes_on_the_results": {"notes": ["Within 1.5 eV of the Fermi level the density of states, per eV and atom and averaged over about 0.1 eV, is highest (0.68) at +0.95 eV. Within 1.5 eV of the Fermi level it is lowest (0.22) at −0.60 eV."]}, "run_times": {"this_property": ["Our DFT code, r²SCAN single point with density of states (5 atoms, 567 k-points, 3,072-point k-mesh for the density of states): 41 s on 4 vCPUs (AMD EPYC)."]}}